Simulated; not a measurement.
{"what": "the Si 2p and N 1s XPS lines at a defect", "defect": "a vacancy of N", "place": "1.8 Å into the amorphous Si₃N₄ from interface 2, the N face, (000-1), of Al₀.₂₅Ga₀.₇₅N under Si₃N₄", "stack": "Si₃N₄ on the polar faces of Al₀.₂₅Ga₀.₇₅N", "series": ["XPS lines: the N vacancy in a stack of Si₃N₄ on the polar faces of Al₀.₂₅Ga₀.₇₅N, by its depth at interface 2, the N face, (000-1), of Al₀.₂₅Ga₀.₇₅N under Si₃N₄"], "model": "The clean cell has 292 atoms and is 11.5 × 11.5 Å in the plane. It repeats 12 Å of Al₀.₂₅Ga₀.₇₅N and 11 Å of amorphous Si₃N₄, with no vacuum. In the plane the Al₀.₂₅Ga₀.₇₅N has r²SCAN's lattice constant of GaN (a = 3.184 Å). About a quarter of each plane's cations are Al, at random, but its band edges are an ordered alloy's. The film is one small network of about 3.0 g/cm³, which stands in for the glass. 10% of its atoms are H, which its band edges and permittivity leave out. Interface 1 has ten Ga–N and three Al–N bonds to the film. Interface 2 has seven N–Si bonds to the film, with three threefold N atoms left unbonded to it. Both faces' bonding was chosen by counting electrons, to fill every bond and to offset the crystal's polarisation. In r²SCAN the highest filled level, which lies mostly on N in the film, is 0.5 eV over the channel's valence edge. The cell has one twofold N atom, five fourfold N atoms and one fivefold Si atom. The cell has the bonds of a model of Si₃N₄ on the polar faces of GaN. That is one of 48 networks that were annealed by switching bonds under a model of springs, with 21 H atoms on chosen sorts of site. The learned potential PET-MAD relaxed the lowest, and r²SCAN chose among eight for a low energy, a clean gap, a small field in the channel and a usual density. The cell was aged until 47 anneals and pushes with PET-MAD proposed nothing that r²SCAN put 0.01 eV lower. r²SCAN then relaxed its atoms and its period. A real interface has many local structures, and this is only one.", "method": "XPS binding energies by ΔSCF in VASP 6.6.1, with plane waves to 420 eV and PAW potentials, in the screened hybrid HSE06, the meta-GGA r²SCAN and the GGA PBEsol, each self-consistent. A binding energy is the total energy with one core electron taken from one atom, less the ground state's, with the atoms held. The valence electrons relax about the hole. The hole is spherical and has no spin, and the other core electrons are frozen, so there are no multiplets, spin–orbit splittings, satellites or widths. The structures were relaxed beforehand in our DFT code's HSE06. The runs have the one k-point (¼, ¼, ¼). The electron leaves the cell, and the hole's periodic images are removed by this study's own solution of Komsa and Pasquarello's model, with the layers' calculated optical permittivities. That leaves a lone hole at its nearest interface, with the thick layer on each side going on for ever, and with any layer of under 8.5 Å between them as it is. No layer has free carriers. The defect has the lowest form that a search found near its site, from starts that were built by rule or proposed by learned potentials. It's named as it was built, and its bonds show what it became. Only a few of the added and near atoms have a hole. Most near ones were picked for a bond to an added atom or for the largest change of their potential in our DFT code, so they aren't typical. Each charge has the spin that a search for lower electronic states found in our DFT code, and keeps it with the hole. Of the charges that stayed at the defect, those given are up to three that HSE06 has lowest as the Fermi level crosses the gap of Al₀.₂₅Ga₀.₇₅N, with the one at its top, and the neutral one of a bare O vacancy. None under −4 was tried, and those over +4 only for some impurities and added protons. The defect's own images are removed by that model too, with static permittivities, and its cell is lined up with the clean stack at the far atoms. The PAW files are Al_GW, Ga_d, H, N and Si_GW. VASP's warning from BRMIX comes once, as a charged cell's run starts from neutral atoms' densities, and is harmless there. Where mixing didn't settle, a run went on by direct minimisation, and any error from FEXCP is that first try's.", "known_errors": "Against measurements, this study's HSE06 values (r²SCAN's at metals) were off on average by 0.32 eV (28.4%) in 55 shifts of atoms at interfaces or defects (with the right sign in 50 of the 51 of 0.3 eV or more), 0.33 eV (12.1%) in 16 shifts between layers (with the right sign in 16 of the 16 of 0.3 eV or more) and 0.42 eV (42% of a typical shift of 1 eV) in 38 lines counted from another element's or from a metal's Fermi level. Our marks are 25% with nine right signs in ten for each of the first two groups, and 0.5 eV for the third. By those, the first misses. Without GeO₂'s values, whose miss led us to change Ge's PAW file, the first group was 0.29 eV (26.6%) off, and the first misses. 49 more measured values have no calculated one. A measured peak's assignment to a bonding is itself often inferred, and some were measured on another shell, as Ga's and Ge's 3d. Of the shifts in the first two groups, Si's 36 were 0.20 eV (10.8%) off. As a test of the frozen core, HSE06's shifts between gas molecules were set against all-electron ΔSCF in PySCF: Si 2p was, on average over 5 shifts, 0.26 eV (12%) too large; N 1s was, on average over 5 shifts, 0.07 eV (2%) off. In r²SCAN, a cell of twice the area moved six shifts in three clean stacks by up to 0.04 eV (4% of a shift of 1 eV), and a 4 × 4 mesh of k-points by up to 0.01. A shift between two layers includes this model's interface dipole. Its error can only be judged from the band offsets, which have the functional's own error too. In our DFT code's HSE06 its barrier for holes from Al₀.₂₅Ga₀.₇₅N into amorphous Si₃N₄, at its (0001) face, is 0.83 eV (19% of the latter layer's calculated gap) under one laboratory's measurement. Over this study's defects the size checks average 0.02, 0.03 and 0.07 eV at charges 0, ±1 and ±2 (about 9, 3 and 6% of the initial-state changes), though far-reaching forms have none. At ±3 and ±4, where few have one, the correction for the defect's images averages 0.4 eV (25%). No higher charge has one, so those are the least sure. ", "notes": ["An unpaired electron splits the lines of the atoms that it lies on, and the values are of the mean.", "No value is given where a run didn't converge or gave no result. That is so in HSE06 for Si219 in charge +3.", "No value is given where the hole pulls an empty level under the filled ones, and draws electrons into it, which sudden photoemission need not do. That is so in r²SCAN and PBEsol for Si219 in charge +3 and Si219 in charge +2.", "No value is given where it wasn't run, as r²SCAN's hole had drawn electrons into an empty level. That is so in HSE06 for Si219 in charge +2."], "conventions": "A shift is positive where the binding energy is higher, and counts from a layer's mean line in the clean stack: Si 2p from that of the amorphous Si₃N₄ and N 1s from that of the Al₀.₂₅Ga₀.₇₅N. A mean line is that of the layer's regular inner atoms, with their mean initial state and the mean screening of up to three of them. A shift's initial-state part is that of the core's Kohn–Sham level in the ground state, and its final-state part is the rest, which comes from how the hole is screened. Each binding energy is calculated as a difference from the same line in a gas, and put on an absolute scale by the measured Si 2p at 107.3 eV in SiH₄ (as given in Ozaki, arXiv:1607.05544, 2016) and N 1s at 405.56 eV in NH₃ (as given in Huang, J. Chem. Theory Comput., 20, 7990, 2024). A shift uses no measured value. The valence edge of Al₀.₂₅Ga₀.₇₅N is its bulk's, at the layer's middle in the clean stack, in each functional's own bands, and a crystal's includes spin–orbit coupling. Its distance from this cell's last filled level is our DFT code's, with r²SCAN's for PBEsol. A measurement from the Fermi level is higher by that level's height over the edge. An IAO charge is an atom's charge in our DFT code's intrinsic atomic orbitals, in HSE06, without the hole. Atoms keep their numbers in the clean stack. A depth counts from the plane that divides two layers, which an interface's own atoms can lie on either side of. Interface 1 is the metal face, (0001), of Al₀.₂₅Ga₀.₇₅N under Si₃N₄. Interface 2 is the N face, (000-1), of Al₀.₂₅Ga₀.₇₅N under Si₃N₄. Added atoms follow the last. A change is an atom's binding energy with the defect, less its own in the clean stack. Places in Å count from the defect's centre, with z across the layers. A size check is what a cell of twice the area, relaxed again, would add to a line's initial-state part, going by the potential at that atom in our DFT code's HSE06. The values don't include it.", "mean_lines_of_the_clean_stack": [{"line": "N 1s", "layer": "Al₀.₂₅Ga₀.₇₅N", "inner_atoms": 45, "of_which_a_hole_counts_in_the_mean": 1, "shift_eV": "the zero", "N 1s binding energy from the valence edge of Al₀.₂₅Ga₀.₇₅N, eV": {"HSE06": 395.01, "r²SCAN": 395.48, "PBEsol": 395.91}, "standard_deviation_of_their_initial_state_shifts_in_PBEsol_eV": 0.23, "slope_of_the_layer's_initial_state_shifts_along_z_in_PBEsol_eV_per_nm": -0.14, "part of the line that is screening by the other layers, in the continuum model, eV": 0.01}, {"line": "Si 2p", "layer": "amorphous Si₃N₄", "inner_atoms": 28, "of_which_a_hole_counts_in_the_mean": 3, "shift_eV": "the zero", "Si 2p binding energy from the valence edge of Al₀.₂₅Ga₀.₇₅N, eV": {"HSE06": 99.85, "r²SCAN": 100.35, "PBEsol": 100.45}, "standard_deviation_of_their_initial_state_shifts_in_PBEsol_eV": 0.46, "slope_of_the_layer's_initial_state_shifts_along_z_in_PBEsol_eV_per_nm": 0.28, "part of the line that is screening by the other layers, in the continuum model, eV": -0.02}, {"line": "N 1s", "layer": "amorphous Si₃N₄", "inner_atoms": 38, "of_which_a_hole_counts_in_the_mean": 3, "shift_eV": {"HSE06": 0.16, "r²SCAN": 0.19, "PBEsol": 0.14}, "N 1s binding energy from the valence edge of Al₀.₂₅Ga₀.₇₅N, eV": {"HSE06": 395.16, "r²SCAN": 395.67, "PBEsol": 396.05}, "standard_deviation_of_their_initial_state_shifts_in_PBEsol_eV": 0.32, "slope_of_the_layer's_initial_state_shifts_along_z_in_PBEsol_eV_per_nm": 0.28, "part of the line that is screening by the other layers, in the continuum model, eV": -0.02}], "the_same_atoms_in_the_clean_stack": [{"atom": "Si219", "place": "1.1 Å into the amorphous Si₃N₄ from interface 2", "bonds_angstrom": {"N248": 1.74, "N10": 1.787, "N246": 1.792, "N244": 1.816}, "iao_charge": 1.44, "Si 2p shift, eV": {"HSE06": 0.35, "r²SCAN": 0.32, "PBEsol": 0.32}, "parts_of_PBEsol's_shift_eV": {"initial_state": 0.44, "final_state": -0.12}}, {"atom": "N5", "place": "1.0 Å into the Al₀.₂₅Ga₀.₇₅N from interface 2", "bonds_angstrom": {"Al23": 1.795, "Ga21": 1.855, "Ga18": 1.857}, "bond_angles_degrees": [111, 115, 115], "iao_charge": -1.0, "N 1s shift, eV": {"HSE06": -1.18, "r²SCAN": -1.14, "PBEsol": -1.1}, "parts_of_PBEsol's_shift_eV": {"initial_state": -1.18, "final_state": 0.08}}, {"atom": "N273", "place": "3.8 Å into the amorphous Si₃N₄ from interface 2", "bonds_angstrom": {"Si195": 1.728, "Si227": 1.827, "Si189": 1.904}, "bond_angles_degrees": [80, 123, 157], "iao_charge": -1.07, "N 1s shift, eV": {"HSE06": 0.19, "r²SCAN": 0.19, "PBEsol": 0.17}, "parts_of_PBEsol's_shift_eV": {"initial_state": -0.16, "final_state": 0.33}}], "with_the_defect": [{"charge": "+3", "net_spin_moment_mu_B": 0, "Fermi levels at which our DFT code's HSE06 has it lowest of the charges that stayed at the defect, in eV over the valence edge of Al₀.₂₅Ga₀.₇₅N where that layer comes nearest, in a gap of 3.72 eV": [0.0, 1.23], "place": "1.8 Å into the amorphous Si₃N₄ from interface 2", "new_bonds_angstrom": {"N5–Si167": 1.84, "N177–Si189": 1.8, "Si223–N250": 2.08}, "broken_bonds_angstrom": {"N177–Si223": 2.4}, "atoms_with_a_hole": [{"atom": "Si219", "which": "2.1 Å from the defect's centre", "place": "1.0 Å into the amorphous Si₃N₄ from interface 2", "bonds_angstrom": {"N246": 1.7, "N10": 1.702, "N244": 1.703}, "bond_angles_degrees": [106, 119, 129], "iao_charge": 1.48, "size_check_eV": -0.08}, {"atom": "N5", "which": "5.1 Å from the defect's centre", "place": "0.7 Å into the Al₀.₂₅Ga₀.₇₅N from interface 2", "bonds_angstrom": {"Si167": 1.841, "Al23": 1.911, "Ga18": 1.982, "Ga21": 2.064}, "iao_charge": -0.94, "N 1s shift, eV": {"HSE06": 1.58, "r²SCAN": 1.54, "PBEsol": 1.42}, "parts_of_PBEsol's_shift_eV": {"initial_state": 1.4, "final_state": 0.02}, "change_eV": {"HSE06": 2.76, "r²SCAN": 2.68, "PBEsol": 2.52}, "parts_of_PBEsol's_change_eV": {"initial_state": 2.57, "final_state": -0.05}, "size_check_eV": 0.03}, {"atom": "N273", "which": "3.0 Å from the defect's centre", "place": "3.9 Å into the amorphous Si₃N₄ from interface 2", "bonds_angstrom": {"Si195": 1.73, "Si189": 1.84, "Si227": 1.862}, "bond_angles_degrees": [85, 125, 144], "iao_charge": -1.03, "N 1s shift, eV": {"HSE06": 1.58, "r²SCAN": 1.56, "PBEsol": 1.44}, "parts_of_PBEsol's_shift_eV": {"initial_state": 1.04, "final_state": 0.4}, "change_eV": {"HSE06": 1.4, "r²SCAN": 1.36, "PBEsol": 1.26}, "parts_of_PBEsol's_change_eV": {"initial_state": 1.2, "final_state": 0.06}, "size_check_eV": 0.0}], "near_atoms_angstrom": {"Si219": [2.0, 0.05, 0.75], "N235": [-0.84, -1.86, -1.79], "N246": [2.2, 1.63, 0.16], "N10": [1.47, -0.16, 2.35], "Si195": [-2.33, -0.96, -1.28], "N273": [-1.95, 0.47, -2.18], "N8": [-1.75, 0.56, 2.48], "Si189": [-0.68, -0.6, -2.99], "N252": [0.15, 2.5, -1.93], "N244": [2.86, -1.37, 0.35], "N259": [-3.16, -0.67, 0.22], "Ga26": [0.09, 1.05, 3.06], "N257": [0.89, 0.04, -3.15], "Si167": [-3.02, 0.74, 1.22], "H168": [-2.75, 1.9, 0.36], "Si230": [1.33, 3.03, -0.74], "H180": [1.42, -2.1, -2.41], "N5": [-4.33, 1.16, 2.45]}, "PBEsol's initial-state changes of the near atoms' lines, with no hole, eV": {"Si219 2p": 1.68, "N235 1s": 1.43, "N246 1s": 1.55, "N10 1s": 1.53, "Si195 2p": 1.72, "N273 1s": 1.2, "N8 1s": 0.98, "Si189 2p": 1.03, "N252 1s": 0.8, "N244 1s": 1.29, "N259 1s": 1.54, "Ga26 2p": 1.09, "N257 1s": 0.9, "Si167 2p": 1.28, "Si230 2p": 0.88}}, {"charge": "+2", "net_spin_moment_mu_B": 1, "hirshfeld_spins_in_dft's_HSE06": {"Si219": 0.61}, "Fermi levels at which our DFT code's HSE06 has it lowest of the charges that stayed at the defect, in eV over the valence edge of Al₀.₂₅Ga₀.₇₅N where that layer comes nearest, in a gap of 3.72 eV": [1.24, 1.91], "place": "1.8 Å into the amorphous Si₃N₄ from interface 2", "new_bonds_angstrom": {"N5–Si167": 1.84, "N177–Si189": 1.8, "Si223–N250": 2.07}, "broken_bonds_angstrom": {"N177–Si223": 2.47}, "atoms_with_a_hole": [{"atom": "Si219", "which": "1.8 Å from the defect's centre", "place": "1.1 Å into the amorphous Si₃N₄ from interface 2", "bonds_angstrom": {"N244": 1.784, "N246": 1.795, "N10": 1.798}, "bond_angles_degrees": [98, 111, 120], "iao_charge": 1.08, "size_check_eV": -0.05}, {"atom": "N5", "which": "5.1 Å from the defect's centre", "place": "0.7 Å into the Al₀.₂₅Ga₀.₇₅N from interface 2", "bonds_angstrom": {"Si167": 1.843, "Al23": 1.909, "Ga18": 1.984, "Ga21": 2.065}, "iao_charge": -0.95, "N 1s shift, eV": {"HSE06": 1.26, "r²SCAN": 1.24, "PBEsol": 1.14}, "parts_of_PBEsol's_shift_eV": {"initial_state": 1.11, "final_state": 0.03}, "change_eV": {"HSE06": 2.45, "r²SCAN": 2.37, "PBEsol": 2.24}, "parts_of_PBEsol's_change_eV": {"initial_state": 2.28, "final_state": -0.04}, "size_check_eV": 0.11}, {"atom": "N273", "which": "3.0 Å from the defect's centre", "place": "3.9 Å into the amorphous Si₃N₄ from interface 2", "bonds_angstrom": {"Si195": 1.731, "Si189": 1.841, "Si227": 1.863}, "bond_angles_degrees": [85, 125, 144], "iao_charge": -1.03, "N 1s shift, eV": {"HSE06": 1.26, "r²SCAN": 1.24, "PBEsol": 1.14}, "parts_of_PBEsol's_shift_eV": {"initial_state": 0.75, "final_state": 0.39}, "change_eV": {"HSE06": 1.07, "r²SCAN": 1.05, "PBEsol": 0.97}, "parts_of_PBEsol's_change_eV": {"initial_state": 0.91, "final_state": 0.06}, "size_check_eV": 0.03}], "near_atoms_angstrom": {"Si219": [1.72, -0.01, 0.61], "N235": [-0.84, -1.87, -1.81], "N246": [2.21, 1.66, 0.17], "Si195": [-2.32, -0.96, -1.27], "N10": [1.52, -0.16, 2.39], "N273": [-1.95, 0.46, -2.18], "N8": [-1.75, 0.56, 2.49], "Si189": [-0.68, -0.6, -3.0], "N252": [0.16, 2.5, -1.92], "N244": [2.84, -1.38, 0.37], "Ga26": [0.12, 1.02, 3.06], "N259": [-3.16, -0.67, 0.22], "N257": [0.89, 0.04, -3.16], "Si167": [-3.01, 0.73, 1.23], "H168": [-2.75, 1.9, 0.37], "Si230": [1.35, 3.01, -0.72], "H180": [1.43, -2.09, -2.4], "N5": [-4.32, 1.16, 2.45]}, "PBEsol's initial-state changes of the near atoms' lines, with no hole, eV": {"Si219 2p": 0.33, "N235 1s": 1.13, "N246 1s": 0.64, "Si195 2p": 1.48, "N10 1s": 0.7, "N273 1s": 0.91, "N8 1s": 0.64, "Si189 2p": 0.73, "N252 1s": 0.45, "N244 1s": 0.42, "Ga26 2p": 0.67, "N259 1s": 1.27, "N257 1s": 0.56, "Si167 2p": 1.0, "Si230 2p": 0.42}}, {"charge": "−1", "net_spin_moment_mu_B": 0, "Fermi levels at which our DFT code's HSE06 has it lowest of the charges that stayed at the defect, in eV over the valence edge of Al₀.₂₅Ga₀.₇₅N where that layer comes nearest, in a gap of 3.72 eV": [2.52, 3.72], "place": "1.8 Å into the amorphous Si₃N₄ from interface 2", "new_bonds_angstrom": {"N5–Si167": 1.88, "Si189–Si219": 2.44, "Si189–Si221": 2.35, "Si223–N250": 2.06}, "broken_bonds_angstrom": {"N9–Si221": 3.41, "Si189–N273": 3.47}, "atoms_with_a_hole": [{"atom": "Si219", "which": "1.8 Å from the defect's centre", "place": "1.2 Å into the amorphous Si₃N₄ from interface 2", "bonds_angstrom": {"N244": 1.808, "N246": 1.827, "N10": 1.832, "Si189": 2.44}, "iao_charge": 0.97, "Si 2p shift, eV": {"HSE06": -0.87, "r²SCAN": -0.92, "PBEsol": -0.8}, "parts_of_PBEsol's_shift_eV": {"initial_state": -0.33, "final_state": -0.47}, "change_eV": {"HSE06": -1.22, "r²SCAN": -1.24, "PBEsol": -1.11}, "parts_of_PBEsol's_change_eV": {"initial_state": -0.77, "final_state": -0.34}, "size_check_eV": -0.08}, {"atom": "N5", "which": "5.2 Å from the defect's centre", "place": "0.7 Å into the Al₀.₂₅Ga₀.₇₅N from interface 2", "bonds_angstrom": {"Si167": 1.878, "Al23": 1.894, "Ga18": 1.978, "Ga21": 2.037}, "iao_charge": -0.95, "N 1s shift, eV": {"HSE06": 0.51, "r²SCAN": 0.5, "PBEsol": 0.46}, "parts_of_PBEsol's_shift_eV": {"initial_state": 0.42, "final_state": 0.04}, "change_eV": {"HSE06": 1.7, "r²SCAN": 1.64, "PBEsol": 1.56}, "parts_of_PBEsol's_change_eV": {"initial_state": 1.6, "final_state": -0.04}, "size_check_eV": 0.04}, {"atom": "N273", "which": "3.0 Å from the defect's centre", "place": "3.7 Å into the amorphous Si₃N₄ from interface 2", "bonds_angstrom": {"Si195": 1.637, "Si227": 1.652}, "bond_angles_degrees": [137], "iao_charge": -1.17, "N 1s shift, eV": {"HSE06": -2.23, "r²SCAN": -2.16, "PBEsol": -2.07}, "parts_of_PBEsol's_shift_eV": {"initial_state": -2.5, "final_state": 0.43}, "change_eV": {"HSE06": -2.42, "r²SCAN": -2.35, "PBEsol": -2.25}, "parts_of_PBEsol's_change_eV": {"initial_state": -2.34, "final_state": 0.09}, "size_check_eV": -0.01}], "near_atoms_angstrom": {"Si219": [1.68, -0.03, 0.52], "Si189": [0.66, -1.14, -1.4], "N235": [-0.89, -1.79, -1.63], "N10": [1.47, -0.15, 2.34], "N246": [2.2, 1.68, 0.14], "Si195": [-2.3, -0.73, -1.36], "N257": [1.17, -0.07, -2.7], "N273": [-2.16, 0.81, -1.9], "N252": [0.14, 2.5, -1.87], "N8": [-1.78, 0.58, 2.51], "Ga26": [0.09, 1.02, 3.04], "N244": [2.91, -1.35, 0.38], "N259": [-3.19, -0.63, 0.23], "Si167": [-3.06, 0.76, 1.22], "Si230": [1.35, 3.04, -0.72], "H168": [-2.83, 1.99, 0.46], "Si221": [2.19, -2.71, -0.54], "N5": [-4.36, 1.18, 2.5]}, "PBEsol's initial-state changes of the near atoms' lines, with no hole, eV": {"Si219 2p": -0.77, "Si189 2p": -1.46, "N235 1s": -0.27, "N10 1s": -0.19, "N246 1s": -0.25, "Si195 2p": -0.4, "N257 1s": -0.56, "N273 1s": -2.34, "N252 1s": -0.5, "N8 1s": -0.13, "Ga26 2p": -0.09, "N244 1s": -0.65, "N259 1s": -0.05, "Si167 2p": 0.07, "Si230 2p": -0.4, "Si221 2p": -1.39}}], "agreement_of_the_functionals_on_the_changes": {"margin": 0.1, "all methods": {"on_each_atom's_sign": {"agree": 7, "disagree": 0}, "on_each_pair's_order": {"agree": 21, "disagree": 0}}, "r²SCAN against HSE06": {"on_each_atom's_sign": {"agree": 7, "disagree": 0}, "on_each_pair's_order": {"agree": 21, "disagree": 0}, "mean_difference": -0.0329, "mean_absolute_difference_as_percent_of_the_mean_size": 2.8, "mean_absolute_difference_in_changes_between_atoms_as_percent_of_their_mean_size": 2.6}, "PBEsol against HSE06": {"on_each_atom's_sign": {"agree": 7, "disagree": 0}, "on_each_pair's_order": {"agree": 21, "disagree": 0}, "mean_difference": -0.0786, "mean_absolute_difference_as_percent_of_the_mean_size": 8.5, "mean_absolute_difference_in_changes_between_atoms_as_percent_of_their_mean_size": 8.1}}, "median minutes for one hole on 32 CPUs, with each functional starting from the last one's orbitals": {"PBEsol": 5.9, "r²SCAN": 6.3, "HSE06": 47.4}, "run_times": ["single points of the ground state in VASP, in PBEsol, then r²SCAN, then HSE06, 4 runs (291 to 292 atoms): 3,664 to 9,189 s each on 32 vCPUs (AMD EPYC, Intel Xeon).", "single points with a core hole in VASP, in PBEsol, then r²SCAN, then HSE06, 18 runs (291 to 292 atoms): 2,336 to 9,004 s each on 32 vCPUs (AMD EPYC, Intel Xeon).", "single points with a core hole in VASP, in PBEsol, then r²SCAN, 2 runs (291 atoms): 935 to 2,187 s each on 32 vCPUs (AMD EPYC)."]}